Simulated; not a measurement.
{"material": "amorphous Hf₄₂Al₄₀Zr₁₈ oxide", "family": "amorphous high-κ oxides", "design": {"base": "Hf", "second": "Al", "second_percent": 40, "third": "Zr", "third_percent": 18, "fourth": null, "fourth_percent": 0, "nitrogen": 0}, "nominal_atomic_percent": {"Al": 14.29, "Hf": 15.0, "O": 64.29, "Zr": 6.43}, "method": "One cell of this glass, which learned potentials quenched from the melt and DFT then relaxed. One cell's values scatter about the glass's. Springs kept the hot anions from pairing. So fast a quench leaves more disorder than a real glass has, and the composition may really crystallise or unmix. VASP then calculated the cells in r²SCAN+rVV10 at one k-point, without spin. A cell counts as relaxed if no force is over 0.15 eV/Å. A learned potential proposes how the ions follow a strain or a field, and directions in which it slides are pinned. That can leave one cell's modulus a fifth too high. The moduli are Voigt's averages, an upper bound. Neighbours are counted within 1.32 times the cation's usual distance to its three nearest anions, and their means are over the cations. The mean bond length averages each kind of bond's median. The formation energy is from the elements' crystals and molecules, whose runs had their own cutoff and k-meshes, with no correction. The electrons' responses are plain r²SCAN's. The spectrum is of independent electrons on a finer mesh, with the empty bands raised by HSE06's shift. Tauc's line is fitted where α is 30,000 to 200,000 per cm, and no gap is given where it ends well below the cells' lowest transitions. The index is at 633 nm, from ε∞ in a finite field, with that spectrum's dispersion.", "check_against_measurements": {"summary": "Against measurements on dense films and bulk glasses of oxides and oxynitrides, this method's mean error, and its root-mean-square error in a change, were: density 1% low and 5% (45 cases); Young's modulus 18% low and 21% (29 cases); index 1% high and 3% (34 cases); dielectric constant κ 3% low and 37% (76 cases); Tauc gap 13% low and 23% (31 cases, and 1 with no value). Over amorphous materials of all sorts, they were 1% high and 2% for 50 bond lengths, and 1% high and 13% for 53 coordination numbers. No formation energy or thermal conductivity was compared.", "properties": {"density": {"bar": "met", "least_change_taken_as_resolved": "12%"}, "Young's modulus": {"bar": "missed, with an error in a change of 21% (23% among films), against a bar of 11% and 64% for predicting no change", "least_change_taken_as_resolved": "26%"}, "refractive index": {"bar": "missed, with an error in a change of 4.1% among films, against a bar of 3.5% and 19% for predicting no change", "least_change_taken_as_resolved": "7%"}, "dielectric constant κ": {"bar": "missed, with an error in a change of 37% (45% among films), against a bar of 15% and 90% for predicting no change", "least_change_taken_as_resolved": "57%"}, "Tauc gap": {"bar": "missed, with an error in a change of 23%, against a bar of 9% and 39% for predicting no change", "least_change_taken_as_resolved": "26%"}, "mean bond length": {"bar": "missed, with an error in a change of 2.7% among films, against a bar of 2% and 22% for predicting no change", "least_change_taken_as_resolved": "4%"}, "mean coordination number": {"bar": "missed, with an error in a change of 13% (15% among films), against a bar of 10% and 69% for predicting no change", "least_change_taken_as_resolved": "17%"}}}, "atoms_in_the_cell": {"Al": 14, "Hf": 15, "O": 63, "Zr": 6}, "density_g_per_cm3": 6.759, "youngs_modulus_gpa": 141.362, "mean_coordination": 5.771, "mean_bond_length_angstrom": 2.026, "formation_energy_ev_per_atom": -3.524, "static_dielectric_constant": 16.758, "refractive_index": 1.985, "tauc_gap_ev": 5.292, "bulk_modulus_gpa": 120.645, "shear_modulus_gpa": 54.174, "electronic_dielectric_constant": 3.841, "hse06_gap_between_levels_at_gamma_ev": 5.414, "failures": [], "structure_from_the_learned_potential": {"cubic_cell_side_angstrom": 10.418, "positions_angstrom": {"Al": [[7.666, 4.234, 3.826], [6.897, 7.881, 7.039], [4.099, 4.093, 5.238], [1.215, 7.451, 5.999], [0.33, 5.04, 8.103], [3.03, 5.843, 9.643], [6.715, 4.846, 6.506], [10.176, 2.656, 0.314], [4.14, 7.408, 7.802], [9.426, 7.417, 10.02], [6.197, 1.933, 0.351], [4.179, 2.282, 2.908], [5.567, 10.092, 2.098], [7.939, 8.894, 3.903]], "Hf": [[8.769, 0.156, 0.751], [5.42, 4.737, 1.31], [1.997, 0.624, 1.835], [3.018, 0.68, 8.89], [6.386, 7.706, 0.577], [8.678, 2.174, 8.144], [9.964, 9.666, 7.642], [9.357, 5.711, 2.09], [7.676, 5.078, 9.247], [2.095, 4.075, 1.325], [3.697, 9.519, 5.652], [1.76, 8.27, 0.186], [2.989, 6.656, 3.011], [5.637, 7.176, 4.341], [1.34, 1.935, 6.5]], "O": [[3.132, 7.621, 9.286], [0.831, 0.162, 3.491], [9.437, 6.075, 8.77], [6.797, 1.316, 7.313], [7.045, 6.188, 7.547], [9.807, 1.128, 9.616], [8.155, 8.73, 0.042], [2.714, 7.991, 6.709], [6.274, 3.567, 9.859], [4.028, 5.591, 8.148], [4.057, 5.786, 4.689], [0.092, 3.373, 7.521], [2.606, 6.324, 0.957], [5.188, 7.774, 6.361], [8.957, 9.834, 2.731], [2.445, 2.477, 2.641], [7.799, 2.593, 4.311], [6.664, 5.256, 4.82], [9.311, 4.817, 3.963], [5.324, 2.745, 1.664], [7.893, 9.248, 7.714], [5.374, 10.309, 4.959], [7.416, 1.051, 9.723], [0.254, 2.563, 4.793], [4.294, 10.096, 7.688], [6.469, 8.716, 2.851], [9.026, 7.435, 3.247], [7.998, 0.113, 4.786], [1.502, 5.076, 9.36], [2.919, 2.494, 7.971], [5.422, 9.43, 0.428], [5.88, 5.975, 10.146], [9.497, 1.831, 1.806], [1.388, 0.269, 7.861], [3.789, 4.599, 2.492], [0.212, 8.436, 9.161], [4.855, 1.484, 9.568], [2.57, 0.674, 5.526], [2.722, 10.092, 0.124], [8.925, 3.51, 9.74], [1.433, 5.174, 3.072], [2.249, 8.544, 2.156], [5.297, 6.656, 2.201], [0.086, 7.223, 1.095], [2.431, 3.653, 5.612], [3.96, 8.251, 4.031], [8.201, 6.338, 0.477], [5.241, 3.87, 6.646], [3.742, 4.263, 10.361], [9.692, 1.076, 6.756], [7.339, 7.913, 5.26], [1.54, 2.203, 0.38], [0.379, 9.818, 1.052], [5.824, 8.131, 8.709], [0.048, 4.236, 1.221], [7.394, 4.686, 2.171], [4.905, 2.699, 4.433], [0.712, 5.825, 6.498], [10.367, 8.638, 6.098], [6.883, 0.787, 1.667], [7.797, 3.862, 7.439], [1.38, 7.34, 4.244], [4.054, 0.519, 2.489]], "Zr": [[6.134, 10.168, 8.715], [4.51, 3.564, 8.566], [9.421, 1.265, 3.791], [0.746, 4.55, 4.83], [6.467, 1.401, 5.359], [0.282, 8.637, 2.898]]}}, "structure_relaxed_by_dft": {"cubic_cell_side_angstrom": 10.424, "positions_angstrom": {"Al": [[7.672, 4.242, 3.826], [6.906, 7.889, 7.045], [4.099, 4.097, 5.247], [1.211, 7.449, 6.013], [0.34, 5.036, 8.116], [3.045, 5.854, 9.64], [6.724, 4.854, 6.514], [10.177, 2.648, 0.297], [4.149, 7.418, 7.806], [9.438, 7.416, 10.032], [6.199, 1.935, 0.355], [4.158, 2.3, 2.904], [5.57, 10.107, 2.102], [7.943, 8.907, 3.91]], "Hf": [[8.773, 0.147, 0.758], [5.419, 4.738, 1.312], [1.988, 0.617, 1.839], [3.011, 0.699, 8.909], [6.4, 7.705, 0.594], [8.677, 2.168, 8.14], [9.983, 9.683, 7.666], [9.377, 5.715, 2.088], [7.686, 5.08, 9.259], [2.082, 4.085, 1.291], [3.697, 9.525, 5.663], [1.767, 8.271, 0.192], [2.993, 6.653, 3.007], [5.642, 7.182, 4.344], [1.345, 1.948, 6.505]], "O": [[3.139, 7.634, 9.286], [0.828, 0.153, 3.498], [9.453, 6.066, 8.79], [6.796, 1.321, 7.32], [7.061, 6.195, 7.556], [9.803, 1.103, 9.605], [8.173, 8.729, 0.045], [2.714, 7.991, 6.715], [6.282, 3.566, 9.88], [4.044, 5.602, 8.152], [4.066, 5.78, 4.675], [0.092, 3.365, 7.554], [2.622, 6.333, 0.946], [5.194, 7.779, 6.36], [8.959, 9.839, 2.731], [2.425, 2.481, 2.616], [7.804, 2.598, 4.309], [6.675, 5.264, 4.828], [9.32, 4.82, 3.952], [5.315, 2.744, 1.664], [7.901, 9.261, 7.723], [5.375, 10.319, 4.972], [7.413, 1.045, 9.741], [0.254, 2.582, 4.8], [4.285, 10.105, 7.702], [6.472, 8.725, 2.85], [9.027, 7.444, 3.244], [8.002, 0.122, 4.785], [1.514, 5.077, 9.378], [2.93, 2.503, 7.964], [5.45, 9.444, 0.43], [5.896, 5.98, 10.159], [9.527, 1.818, 1.802], [1.389, 0.279, 7.869], [3.772, 4.59, 2.482], [0.219, 8.431, 9.173], [4.852, 1.491, 9.578], [2.562, 0.672, 5.528], [2.716, 10.097, 0.129], [8.914, 3.493, 9.747], [1.416, 5.185, 3.038], [2.247, 8.544, 2.167], [5.297, 6.654, 2.21], [0.091, 7.216, 1.097], [2.431, 3.659, 5.611], [3.959, 8.252, 4.04], [8.208, 6.342, 0.477], [5.241, 3.887, 6.651], [3.752, 4.273, 10.358], [9.697, 1.076, 6.749], [7.343, 7.925, 5.264], [1.54, 2.202, 0.342], [0.378, 9.814, 1.057], [5.828, 8.137, 8.706], [0.034, 4.229, 1.201], [7.393, 4.692, 2.172], [4.895, 2.704, 4.434], [0.714, 5.818, 6.511], [10.382, 8.649, 6.115], [6.892, 0.796, 1.678], [7.802, 3.864, 7.443], [1.374, 7.317, 4.26], [4.052, 0.528, 2.485]], "Zr": [[6.133, 10.174, 8.725], [4.522, 3.56, 8.574], [9.43, 1.271, 3.801], [0.753, 4.567, 4.817], [6.465, 1.412, 5.363], [0.285, 8.638, 2.913]]}}, "run_times": ["melt and quench on the learned potential PET-MAD-S 1.6 (with VASP's single points, to correct its pressure), 6 runs (98 to 101 atoms): 3,553 to 6,441 s each on 4 vCPUs (AMD EPYC, Intel Xeon).", "r²SCAN+rVV10 relaxation in VASP, 6 runs (98 to 101 atoms): 287 to 472 s each on 16 vCPUs (AMD EPYC).", "r²SCAN response to a field in VASP, 4 runs (98 to 101 atoms): 1,171 to 2,172 s each on 16 vCPUs (AMD EPYC).", "r²SCAN+rVV10 force constants in VASP, 4 runs (98 to 101 atoms): 373 to 695 s each on 16 vCPUs (AMD EPYC, Intel Xeon).", "r²SCAN+rVV10 elastic constants in VASP, 6 runs (98 to 101 atoms): 635 to 1,006 s each on 16 vCPUs (AMD EPYC, Intel Xeon).", "HSE06 levels in VASP, 4 runs (98 to 101 atoms): 140 to 224 s each on 16 vCPUs (AMD EPYC, Intel Xeon).", "r²SCAN optical spectrum in VASP, 4 runs (98 to 101 atoms): 529 to 930 s each on 16 vCPUs (AMD EPYC, Intel Xeon)."]}